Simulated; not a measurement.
{"formula": "Cs2SnI6", "space_group": "Fm-3m", "property": "the optical frequencies, with the atoms that move in each", "method": {"name": "lattice dynamics at Γ, starting from the crystal as relaxed in r²SCAN+D4", "program": "our DFT code", "run_in": "r²SCAN+D4", "as_run": ["Our DFT code calculated the vibrations at Γ from displacements in r²SCAN+D4, for the relaxed crystal."], "in_general": "The harmonic frequencies at the zone centre of the primitive cell are calculated in the ground state's own method and magnetic order, for a metal or an insulator. They leave out the longitudinal shift, anharmonicity and the rest of the zone, so they can't show that a crystal is stable. Against 15 or more crystals' measurements, r²SCAN's and HSE06's highest frequency was typically 2 or 3% off, more if soft. Our DFT code gives the force constants, or VASP the forces on displaced atoms, from which our own scripts take them. The scripts impose the crystal's symmetry and the acoustic sum rule, and find the modes."}, "notes": ["Our DFT code calculated the vibrations at Γ from displacements in r²SCAN+D4, for the relaxed crystal."], "caution": "Some of these results are doubtful; see the notes after them.", "structure": {"cell": {"a": 11.73}, "sites": [["Cs", "8c", 0.25, 0.25, 0.25], ["Sn", "4a", 0, 0, 0], ["I", "24e", 0.2455, 0, 0]], "relaxed_in": "r²SCAN+D4", "starting_structure": "a measured one from the Crystallography Open Database"}, "values": {"lowest_optical_vibration_at_Γ_in_cm⁻¹": 13, "highest_vibration_at_Γ_without_the_longitudinal_shift_in_cm⁻¹": 160}, "notes_on_the_results": {"notes": ["Optical vibrations at Γ in cm⁻¹, each with the element that has the largest share of its kinetic energy: 13 (×3, 100% I), 37 (×3, 95% Cs), 41 (×3, 76% Cs), 51 (×3, 100% I), 75 (×3, 95% I), 83 (×3, 84% I), 93 (×2, 100% I), 126 (100% I), 160 (×3, 70% Sn). In a polar crystal these are the transverse frequencies.", "The lowest frequency is too near zero to tell whether the crystal would distort, since for such a vibration a real one under 20 cm⁻¹ can't be told from an imaginary one.", "Each element's frequency in cm⁻¹, if one of its atoms moved in every primitive cell, all in step, with the other atoms held, as a root mean square over sites and directions: Cs 38, Sn 138 and I 74. The root mean square of all the frequencies at Γ, with the three acoustic ones as zero, is 78 cm⁻¹."], "on_the_method": {"caveats": ["The lowest frequency is too near zero to tell whether the crystal would distort, since for such a vibration a real one under 20 cm⁻¹ can't be told from an imaginary one."]}}, "run_times": {"this_calculation": ["Our DFT code, r²SCAN+D4 finite-difference Γ-point phonons with their ground state, 2 runs (9 atoms): 45 s (5×5×5 k-mesh) and 61 s (7×7×7 k-mesh) on 16 vCPUs."]}}